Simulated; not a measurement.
{"material": "amorphous Ta₅₈Ge₄₂ oxide", "family": "optical oxide films and glasses", "design": {"base": "Ta", "second": "Ge", "second_percent": 42, "third": null, "third_percent": 0, "fourth": null, "fourth_percent": 0}, "nominal_atomic_percent": {"Ge": 12.77, "O": 69.6, "Ta": 17.63}, "method": "One cell of this glass, which learned potentials quenched from the melt and DFT then relaxed. One cell's values scatter about the glass's. Springs kept the hot anions from pairing. So fast a quench leaves more disorder than a real glass has, and the composition may really crystallise or unmix. VASP then calculated the cells in r²SCAN+rVV10 at one k-point, without spin. A cell counts as relaxed if no force is over 0.15 eV/Å. A learned potential proposes how the ions follow a strain or a field, and directions in which it slides are pinned. That can leave one cell's modulus a fifth too high. The moduli are Voigt's averages, an upper bound. Neighbours are counted within 1.32 times the cation's usual distance to its three nearest anions, and their means are over the cations. The mean bond length averages each kind of bond's median. The formation energy is from the elements' crystals and molecules, whose runs had their own cutoff and k-meshes, with no correction. The electrons' responses are plain r²SCAN's. The spectrum is of independent electrons on a finer mesh, with the empty bands raised by HSE06's shift. Tauc's line is fitted where α is 30,000 to 200,000 per cm, and no gap is given where it ends well below the cells' lowest transitions. The index is at 633 nm, from ε∞ in a finite field, with that spectrum's dispersion.", "check_against_measurements": {"summary": "Against measurements on dense films and bulk glasses of oxides and oxynitrides, this method's mean error, and its root-mean-square error in a change, were: density 1% low and 5% (45 cases); Young's modulus 18% low and 21% (29 cases); index 1% high and 3% (34 cases); dielectric constant κ 3% low and 37% (76 cases); Tauc gap 13% low and 23% (31 cases, and 1 with no value). Over amorphous materials of all sorts, they were 1% high and 2% for 50 bond lengths, and 1% high and 13% for 53 coordination numbers. No formation energy or thermal conductivity was compared.", "properties": {"density": {"bar": "met", "least_change_taken_as_resolved": "12%"}, "Young's modulus": {"bar": "missed, with an error in a change of 21% (23% among films), against a bar of 11% and 64% for predicting no change", "least_change_taken_as_resolved": "26%"}, "refractive index": {"bar": "missed, with an error in a change of 4.1% among films, against a bar of 3.5% and 19% for predicting no change", "least_change_taken_as_resolved": "7%"}, "dielectric constant κ": {"bar": "missed, with an error in a change of 37% (45% among films), against a bar of 15% and 90% for predicting no change", "least_change_taken_as_resolved": "57%"}, "Tauc gap": {"bar": "missed, with an error in a change of 23%, against a bar of 9% and 39% for predicting no change", "least_change_taken_as_resolved": "26%"}, "mean bond length": {"bar": "missed, with an error in a change of 2.7% among films, against a bar of 2% and 22% for predicting no change", "least_change_taken_as_resolved": "4%"}, "mean coordination number": {"bar": "missed, with an error in a change of 13% (15% among films), against a bar of 10% and 69% for predicting no change", "least_change_taken_as_resolved": "17%"}}}, "atoms_in_the_cell": {"Ge": 13, "O": 71, "Ta": 18}, "density_g_per_cm3": 6.135, "youngs_modulus_gpa": 80.953, "mean_coordination": 5.032, "mean_bond_length_angstrom": 1.878, "formation_energy_ev_per_atom": -2.52, "static_dielectric_constant": 12.644, "refractive_index": 1.936, "tauc_gap_ev": 5.2, "bulk_modulus_gpa": 54.043, "shear_modulus_gpa": 32.372, "electronic_dielectric_constant": 3.624, "hse06_gap_between_levels_at_gamma_ev": 5.057, "failures": [], "structure_from_the_learned_potential": {"cubic_cell_side_angstrom": 11.418, "positions_angstrom": {"Ge": [[10.276, 9.313, 0.277], [8.699, 10.162, 5.49], [5.923, 7.988, 1.082], [7.168, 3.701, 8.617], [2.425, 7.141, 8.2], [6.837, 0.472, 7.529], [0.24, 10.108, 6.503], [0.743, 2.223, 5.184], [5.319, 4.098, 6.31], [3.914, 1.82, 8.12], [4.867, 3.036, 10.859], [1.277, 4.366, 7.286], [7.87, 10.038, 2.315]], "O": [[10.657, 7.603, 0.127], [1.368, 3.784, 5.629], [6.022, 3.962, 9.922], [6.694, 4.631, 7.23], [7.499, 11.4, 5.987], [0.036, 10.873, 8.073], [2.978, 11.315, 0.785], [4.135, 3.377, 7.385], [6.599, 6.18, 3.319], [4.127, 1.637, 2.886], [9.437, 1.451, 1.867], [9.138, 6.218, 2.886], [3.618, 10.444, 9.343], [4.974, 8.032, 4.898], [8.805, 9.4, 7.138], [4.215, 1.787, 9.822], [9.169, 9.747, 10.429], [4.541, 4.574, 2.973], [9.367, 7.481, 8.873], [5.062, 0.62, 7.426], [1.572, 5.679, 11.049], [7.286, 10.838, 8.827], [0.836, 7.295, 9.003], [10.769, 1.992, 4.119], [3.492, 3.899, 0.043], [3.124, 10.341, 3.109], [2.596, 8.717, 7.496], [7.149, 3.828, 2.169], [7.567, 8.452, 1.593], [4.387, 10.587, 5.43], [1.824, 10.435, 5.909], [9.454, 6.564, 6.148], [5.046, 9.377, 7.679], [8.971, 4.859, 0.427], [0.043, 1.634, 6.647], [1.833, 2.248, 1.547], [5.707, 2.277, 0.784], [5.246, 8.994, 11.273], [8.657, 8.643, 4.556], [8.728, 4.319, 9.105], [7.411, 11.204, 1.014], [1.324, 4.93, 2.22], [1.554, 3.054, 8.423], [11.405, 3.576, 11.31], [2.379, 5.725, 7.203], [5.663, 2.987, 5.002], [6.249, 10.162, 3.155], [3.983, 6.996, 9.047], [11.177, 5.125, 7.749], [0.575, 11.416, 2.522], [2.641, 8.583, 10.597], [1.583, 7.548, 1.565], [11.364, 8.358, 6.596], [11.307, 8.085, 3.511], [2.602, 0.784, 7.596], [2.004, 1.39, 4.349], [4.74, 5.527, 5.584], [2.829, 6.72, 3.984], [4.744, 7.936, 2.396], [9.716, 10.028, 1.783], [10.448, 10.718, 5.294], [6.645, 8.193, 9.276], [10.428, 2.119, 9.335], [1.417, 0.698, 10.036], [11.362, 5.841, 4.457], [6.879, 1.571, 3.058], [7.326, 2.076, 8.006], [6.426, 6.355, 0.623], [0.532, 9.777, 11.281], [8.321, 2.335, 11.088], [8.608, 10.991, 3.703]], "Ta": [[4.724, 8.696, 9.413], [1.146, 7.459, 11.173], [7.534, 1.595, 1.318], [5.448, 2.912, 3.128], [2.239, 10.592, 10.734], [2.455, 0.685, 2.619], [0.46, 1.358, 8.49], [7.732, 5.54, 1.767], [10.319, 0.452, 3.152], [9.883, 7.133, 4.331], [3.463, 10.412, 7.061], [10.569, 6.932, 7.608], [4.675, 9.563, 3.857], [8.203, 9.149, 8.915], [1.191, 6.594, 3.216], [4.824, 6.36, 3.898], [1.672, 3.924, 0.697], [9.62, 3.528, 10.582]]}}, "structure_relaxed_by_dft": {"cubic_cell_side_angstrom": 11.305, "positions_angstrom": {"Ge": [[10.198, 9.244, 0.252], [8.557, 10.101, 5.427], [5.835, 7.878, 0.983], [7.116, 3.697, 8.547], [2.437, 7.003, 8.175], [6.637, 0.495, 7.471], [0.222, 9.887, 6.391], [0.698, 2.198, 5.101], [5.305, 4.105, 6.262], [3.586, 1.968, 8.061], [4.801, 3.05, 10.757], [1.335, 4.275, 7.188], [7.783, 9.911, 2.245]], "O": [[10.545, 7.525, 0.151], [1.44, 3.717, 5.524], [5.976, 3.978, 9.854], [6.668, 4.663, 7.175], [7.335, 0.008, 5.926], [11.294, 10.692, 7.955], [3.053, 11.253, 0.799], [4.043, 3.451, 7.271], [6.557, 6.14, 3.269], [4.109, 1.557, 2.981], [9.352, 1.438, 1.763], [9.09, 6.1, 2.915], [3.672, 10.435, 9.263], [4.969, 7.99, 4.854], [8.735, 9.362, 7.076], [4.073, 1.843, 9.727], [9.094, 9.706, 10.309], [4.484, 4.522, 2.959], [9.277, 7.399, 8.834], [4.868, 0.745, 7.359], [1.552, 5.627, 10.955], [7.151, 10.765, 8.778], [0.825, 7.205, 8.916], [10.632, 2.0, 4.018], [3.487, 3.959, 0.118], [3.0, 10.134, 3.067], [2.819, 8.648, 7.715], [7.079, 3.791, 2.098], [7.496, 8.313, 1.521], [4.372, 10.586, 5.305], [1.857, 10.087, 5.874], [9.267, 6.38, 6.171], [5.133, 9.406, 7.537], [8.945, 4.838, 0.416], [11.265, 1.737, 6.601], [1.865, 2.244, 1.62], [5.595, 2.214, 0.783], [5.185, 8.92, 11.077], [8.502, 8.537, 4.556], [8.698, 4.333, 8.981], [7.341, 11.054, 0.913], [1.256, 4.915, 2.267], [1.744, 2.941, 8.326], [0.028, 3.481, 11.207], [2.323, 5.715, 7.028], [5.69, 2.977, 4.978], [6.16, 10.074, 3.025], [3.998, 6.789, 8.997], [11.106, 4.928, 7.765], [0.565, 11.277, 2.41], [2.663, 8.506, 10.468], [1.597, 7.509, 1.585], [11.196, 8.145, 6.487], [11.135, 8.034, 3.511], [2.448, 0.732, 7.474], [1.93, 1.224, 4.387], [4.721, 5.536, 5.542], [2.806, 6.741, 4.002], [4.665, 7.83, 2.317], [9.628, 9.927, 1.771], [10.351, 10.604, 5.216], [6.562, 8.055, 9.123], [10.322, 2.057, 9.246], [1.406, 0.697, 9.954], [11.286, 5.82, 4.57], [6.863, 1.541, 3.007], [7.238, 2.078, 7.919], [6.335, 6.24, 0.559], [0.571, 9.669, 11.142], [8.176, 2.362, 10.903], [8.496, 10.883, 3.652]], "Ta": [[4.642, 8.594, 9.211], [1.153, 7.416, 11.085], [7.443, 1.56, 1.233], [5.423, 2.859, 3.12], [2.313, 10.514, 10.634], [2.435, 0.636, 2.62], [0.417, 1.236, 8.379], [7.678, 5.506, 1.729], [10.208, 0.431, 3.065], [9.744, 7.037, 4.384], [3.505, 10.378, 6.958], [10.439, 6.743, 7.592], [4.614, 9.467, 3.784], [8.086, 9.084, 8.822], [1.161, 6.581, 3.251], [4.774, 6.304, 3.833], [1.663, 3.909, 0.747], [9.555, 3.504, 10.457]]}}, "run_times": ["melt and quench on the learned potential PET-MAD-S 1.6 (with VASP's single points, to correct its pressure), 6 runs (102 atoms): 7,364 to 14,751 s each on 4 vCPUs (AMD EPYC, Intel Xeon).", "r²SCAN+rVV10 relaxation in VASP, 6 runs (102 atoms): 1,117 to 2,859 s each on 16 vCPUs (AMD EPYC, Intel Xeon).", "r²SCAN response to a field in VASP, 4 runs (102 atoms): 2,128 to 3,146 s each on 16 vCPUs (AMD EPYC, Intel Xeon).", "r²SCAN+rVV10 force constants in VASP, 4 runs (102 atoms): 1,344 to 2,083 s each on 16 vCPUs (AMD EPYC).", "r²SCAN+rVV10 elastic constants in VASP, 6 runs (102 atoms): 1,736 to 2,415 s each on 16 vCPUs (AMD EPYC, Intel Xeon).", "HSE06 levels in VASP, 4 runs (102 atoms): 250 to 414 s each on 16 vCPUs (AMD EPYC, Intel Xeon).", "r²SCAN optical spectrum in VASP, 4 runs (102 atoms): 761 to 1,845 s each on 16 vCPUs (AMD EPYC, Intel Xeon).", "r²SCAN response to a field in VASP (again, by damped steps, as the Born charges had missed their sum rule) (102 atoms): 4,912 s on 16 vCPUs (AMD EPYC)."]}